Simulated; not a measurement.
{"subject": "A step of wet etching: the Ge–H bond of Ge(GeH₃)₂F–H, attacked in water by water, with 3 further water molecules", "context": "The cluster is a free molecule that stands for one site of germanium, with no lattice to hold it. The etchant is met in rinses and every aqueous bath. Clusters and etchants are crossed systematically, so this needn't be a workable etch, and one step's rate isn't a film's etch rate.", "cluster_smiles": "[F][Ge:1]([GeH3])([GeH3])[H:2]", "etchant_smiles": "[OH2:3]", "numbered_atoms": "1 is the centre, 2 leaves it, and 3 or an atom like it attacks. Protons on N, O, S and halogens are free to move, so the names are of the starting forms.", "total_charge": 0, "method": {"search": "A learned potential (OrbMol-v2), with a correction for the solvent that we fitted to DFT, searched at random for the complexes, intermediates and saddles, with protons passing directly or by way of the other molecules. It kept only paths on which the named etchant breaks the named bond, though a water may bind the centre too, and which leave the cluster's other bonds whole. So an attack by another of the molecules, on another bond or on a capping group may be faster. Most of that search ran on a quicker network that we taught to copy the potential, which then refined the lowest. All structures are closed shells, so no path by way of radicals, or of the solid's own electrons and holes, was searched.", "structures_and_vibrations": "B3LYP-D4 in PySCF, in a C-PCM continuum of water with SMD's radii (but at least 2 Å for metals), then converged the lowest candidates, followed each saddle downhill to both its ends by relaxations in short steps, and gave the vibrations, by differences of its forces. Its basis is def2-SVP on H to F, and def2-TZVP on heavier atoms without the main groups' f functions, with diffuse functions on N, chalcogens and halogens. Every structure, vibration and energy here is from DFT or beyond. ", "energies": "Final energies are single points by PySCF, in the def2-TZVPD basis with density fitting, in SMD's continuum of water at 25 °C, with SMD18's radii for Br and I and at least 2 Å for each metal. Elements past Kr have def2's scalar-relativistic core potentials, and there is no other relativity, no spin–orbit coupling and no counterpoise correction. The second continuum is C-PCM, with 1.2 times the van der Waals radii (1.32 Å for H, and at least 2.4 Å for metals) and no surface tensions. The values in a vacuum are on the same structures. There most ions with two or more negative charges don't bind their last electrons, which only the basis holds in. CCSD(T) is a composite estimate of its basis limit in a vacuum, with ωB97M-V's solvation energy added: Hartree–Fock in quadruple zeta, MP2's correlation extrapolated from triple and quadruple zeta (both by PySCF), and Psi4's DLPNO-CCSD(T) less its local MP2 in triple zeta, with its normal cut-offs, but for a tight one on pairs and looser ones on triples. The bases are jun-cc-pV(n+d)Z for H, B to F and Al to Cl, cc-pwCVnZ for the d block, and aug-cc-pwCVnZ less its highest diffuse shell for the heavier p block, with core potentials from Cu on. The d block's outer cores and the heavier p block's d shells are correlated, and other cores are frozen. On 14 small reactions of ours, the local approximation was 0.014 eV (0.6% of their mean size) from canonical CCSD(T) on average, and at most 0.04 eV (3%), and bound every complex a little too weakly.", "charges_and_bond_orders": "Charges, Wiberg's bond orders (both in intrinsic atomic orbitals) and frontier levels are ωB97M-V's in SMD. Atoms are numbered by their lines in that point's own structure, and angles are in degrees.", "free_energies": "A free energy adds to each method's energy the zero-point and thermal terms of a rigid rotor and harmonic oscillator, with Grimme's free-rotor entropy for soft modes, at 1 mol/L. Each state is the lowest arrangement that was found for it, with no symmetry number or entropy of conformers, so values are for one bond. Changes of conformer and of hydrogen bonds, the moves of protons away from an intermediate's centre or within the reactants' and products' complexes, and a metal's uptake of water are all taken to be fast.", "barriers_and_rates": "The barrier is the largest rise in free energy along the path, from the separate reactants, their complex, or any intermediate that is reached before that rise's top. B3LYP-D4, with estimated thermal terms, judges which minima off the path are so reached. But where such a minimum seemed deep enough to raise the barrier, and its way in lay within about 30 kJ/mol of that top, ωB97M-V at 25 °C settles it for all methods. Every method's barrier is along the path that is lowest by ωB97M-V, which needn't be its own lowest. Rates are Eyring's, with no tunnelling or recrossing. The continuum is that of pure water at 25 °C at every temperature, which is a rough stand-in for a hot or concentrated bath, and its own entropy is counted in the energy. Bringing molecules together costs a gas's entropy here, so a barrier from the separate reactants probably grows too fast with temperature, by roughly 15 kJ/mol in 100 K, and these rates give no reliable activation energy."}, "known_errors": "These calculations missed their check against measurements, in every method. On 31 measured rates of molecules in water, ωB97M-V's barriers are 13 kJ/mol (17%) off on average, which is over a hundredfold in rate. It orders 49 of 53 clearly different pairs of molecules' rates rightly, but its differences are about as far off as the measured ones are large. Against 19 etch rates of Si, Ge and their compounds, each taken as one site's barrier, it's 27 kJ/mol (30%) off, and orders only 16 of 21 clear pairs rightly, so it doesn't predict selectivities. Its 22 activation energies are 30 kJ/mol (51%) too low on average. No molecule tested an oxidation, fluoride's attack on Si, or any bond of Si or Ge but Si–O, and nothing tested HfO₂, ZrO₂, a low-k film or any III–V compound but AlN. For bonds of Ge, ωB97M-V rightly makes SiGe slower than Si in TMAH, but with a barrier 40 kJ/mol (46%) too high. That of Ge in H₂O₂ is 57 (83%) too high, which wrongly makes it slower than Si there, though it really etches far faster. In our own tests, three new searches in place of the one, with an earlier and less thorough way of following them up, moved 102 barriers by 4 kJ/mol (6%) on average, 13 of them by over 10, and by at most 26. Converging and vibrating the structures again in a triple-zeta basis on every atom moved 21 smaller cases' barriers by 1.2 kJ/mol (1.4%) on average, and by at most 4. The forces leave out the grid's response. Adding it, on a finer grid, moved 34 structures' free energies by 0.3 kJ/mol on average (0.4% of a typical barrier), and by at most 3.", "separate_reactants": {"about": "The zero of every level is the cluster alone at 1 mol/L, and the etchant together with its waters at 13.8 mol/L, which is pure water's 55.3 shared among such clusters, each in the continuum.", "cluster": {"centre": "Ge2", "centre's_charge": 0.63, "centre's_neighbours": [{"atoms": "Ge2–H5", "group": "H, which leaves", "length_ang": 1.546, "bond_order": 0.94, "charge": -0.09}, {"atoms": "Ge2–F1", "group": "F", "length_ang": 1.829, "bond_order": 0.57, "charge": -0.62, "hydrogen_bonds_accepted": 0, "angle_from_the_leaving_atom": 102}, {"atoms": "Ge2–Ge3", "group": "GeH₃", "length_ang": 2.442, "bond_order": 0.97, "charge": 0.28, "angle_from_the_leaving_atom": 113}, {"atoms": "Ge2–Ge4", "group": "GeH₃", "length_ang": 2.442, "bond_order": 0.97, "charge": 0.28, "angle_from_the_leaving_atom": 113}], "highest_filled_eV": -9.342, "lowest_empty_eV": 1.012}, "etchant_with_its_waters": {"molecules": "4 H₂O", "highest_filled_eV": -11.552}}, "mechanism": "associative: the centre takes a new group, and the bond breaks afterwards", "lowest_path_found": [{"point": "the reactants' complex", "molecules": "Ge₃H₇F + 4 H₂O", "free_energy_at_25_C_kJ_per_mol": {"ωB97M-V": 20.3, "PBE0-D3(BJ)": 21.8, "r²SCAN-D4": 20.4, "LC-ωPBE-D3(BJ)": 20.9, "ωB97M-V in C-PCM": 22.1}, "energy_without_thermal_terms_by_ωB97M-V_kJ_per_mol": -29.9, "centre": "Ge2", "centre's_charge": 0.61, "centre's_neighbours": [{"atoms": "Ge2–H5", "group": "H, which leaves", "length_ang": 1.54, "bond_order": 0.94, "charge": -0.09}, {"atoms": "Ge2–F1", "group": "F", "length_ang": 1.861, "bond_order": 0.52, "charge": -0.65, "hydrogen_bonds_accepted": 0, "angle_from_the_leaving_atom": 98}, {"atoms": "Ge2–Ge3", "group": "GeH₃", "length_ang": 2.44, "bond_order": 0.97, "charge": 0.27, "angle_from_the_leaving_atom": 117}, {"atoms": "Ge2–Ge4", "group": "GeH₃", "length_ang": 2.441, "bond_order": 0.97, "charge": 0.27, "angle_from_the_leaving_atom": 116}]}, {"point": "held point 1", "what": "No lower saddle was found for this part, in which Ge2–O7 forms. In its place this is the structure relaxed with Ge2–O7 held apart, from which DFT falls to the bonded side when it's let go.", "force_left_on_that_bond_eV_per_ang": 0.05, "free_energy_at_25_C_kJ_per_mol": {"ωB97M-V": 23.5, "PBE0-D3(BJ)": 25.7, "r²SCAN-D4": 25.1, "LC-ωPBE-D3(BJ)": 22.9, "ωB97M-V in C-PCM": 33.6}, "energy_without_thermal_terms_by_ωB97M-V_kJ_per_mol": -20.3, "centre": "Ge2", "centre's_charge": 0.6, "centre's_neighbours": [{"atoms": "Ge2–H5", "group": "H, which leaves", "length_ang": 1.54, "bond_order": 0.94, "charge": -0.08}, {"atoms": "Ge2–F1", "group": "F", "length_ang": 1.851, "bond_order": 0.55, "charge": -0.59, "hydrogen_bonds_accepted": 1, "angle_from_the_leaving_atom": 100}, {"atoms": "Ge2–Ge3", "group": "GeH₃", "length_ang": 2.442, "bond_order": 0.97, "charge": 0.29, "angle_from_the_leaving_atom": 114}, {"atoms": "Ge2–Ge4", "group": "GeH₃", "length_ang": 2.442, "bond_order": 0.97, "charge": 0.27, "angle_from_the_leaving_atom": 116}, {"atoms": "Ge2–O7", "group": "OH₂", "length_ang": 3.458, "bond_order": 0, "charge": -0.84, "hydrogen_bonds_accepted": 0, "angle_from_the_leaving_atom": 66}]}, {"point": "intermediate 1", "what": "an adduct", "molecules": "Ge₃H₉OF + 3 H₂O", "free_energy_at_25_C_kJ_per_mol": {"ωB97M-V": 17.3, "PBE0-D3(BJ)": 22.0, "r²SCAN-D4": 18.2, "LC-ωPBE-D3(BJ)": 18.7, "ωB97M-V in C-PCM": 16.3}, "energy_without_thermal_terms_by_ωB97M-V_kJ_per_mol": -29.4, "centre": "Ge2", "centre's_charge": 0.58, "centre's_neighbours": [{"atoms": "Ge2–H5", "group": "H, which leaves", "length_ang": 1.536, "bond_order": 0.94, "charge": -0.08}, {"atoms": "Ge2–F1", "group": "F", "length_ang": 1.902, "bond_order": 0.47, "charge": -0.62, "hydrogen_bonds_accepted": 1, "angle_from_the_leaving_atom": 95}, {"atoms": "Ge2–Ge3", "group": "GeH₃", "length_ang": 2.436, "bond_order": 0.97, "charge": 0.29, "angle_from_the_leaving_atom": 117}, {"atoms": "Ge2–Ge4", "group": "GeH₃", "length_ang": 2.439, "bond_order": 0.97, "charge": 0.27, "angle_from_the_leaving_atom": 118}, {"atoms": "Ge2–O7", "group": "OH₂", "length_ang": 2.523, "bond_order": 0.16, "charge": -0.76, "hydrogen_bonds_accepted": 0, "angle_from_the_leaving_atom": 77}]}, {"point": "saddle 1", "what": "Between the two ends of its descents, Ge2–H5 breaks, H16 moves from O6 to O9, H19 moves from O7 to O6, H21 moves from O8 to O7 and H22 moves from O9 to H5.", "unstable_mode_per_cm": "959i", "that_mode_mostly_changes": ["H5–H22", "O9–H22"], "free_energy_at_25_C_kJ_per_mol": {"ωB97M-V": 140.7, "PBE0-D3(BJ)": 126.6, "r²SCAN-D4": 112.7, "LC-ωPBE-D3(BJ)": 138.7, "ωB97M-V in C-PCM": 148.2}, "energy_without_thermal_terms_by_ωB97M-V_kJ_per_mol": 100.6, "centre": "Ge2", "centre's_charge": 0.81, "centre's_neighbours": [{"atoms": "Ge2–H5", "group": "H, which leaves", "length_ang": 1.821, "bond_order": 0.44, "charge": -0.27}, {"atoms": "Ge2–F1", "group": "F", "length_ang": 1.941, "bond_order": 0.4, "charge": -0.69, "hydrogen_bonds_accepted": 0, "angle_from_the_leaving_atom": 173}, {"atoms": "Ge2–Ge3", "group": "GeH₃", "length_ang": 2.446, "bond_order": 0.93, "charge": 0.24, "angle_from_the_leaving_atom": 93}, {"atoms": "Ge2–Ge4", "group": "GeH₃", "length_ang": 2.444, "bond_order": 0.93, "charge": 0.27, "angle_from_the_leaving_atom": 88}, {"atoms": "Ge2–O8", "group": "OH", "length_ang": 1.858, "bond_order": 0.68, "charge": -0.84, "hydrogen_bonds_accepted": 1, "angle_from_the_leaving_atom": 87}], "other_changing_bonds": [{"atoms": "H5–H22", "length_ang": 1.075, "bond_order": 0.32}, {"atoms": "O6–H16", "length_ang": 1.504, "bond_order": 0.21}, {"atoms": "O9–H16", "length_ang": 1.04, "bond_order": 0.63}, {"atoms": "O9–H22", "length_ang": 1.159, "bond_order": 0.48}]}, {"point": "the products' complex", "molecules": "Ge₃H₇OF + H₂ + 3 H₂O", "free_energy_at_25_C_kJ_per_mol": {"ωB97M-V": 0.0, "PBE0-D3(BJ)": 4.6, "r²SCAN-D4": -4.7, "LC-ωPBE-D3(BJ)": 2.6, "ωB97M-V in C-PCM": 9.2}, "energy_without_thermal_terms_by_ωB97M-V_kJ_per_mol": -26.6, "centre": "Ge2", "centre's_charge": 0.96, "centre's_neighbours": [{"atoms": "Ge2–H5", "group": "H₂, which leaves", "length_ang": 3.899, "bond_order": 0, "charge": 0.01}, {"atoms": "Ge2–F1", "group": "F", "length_ang": 1.823, "bond_order": 0.57, "charge": -0.61, "hydrogen_bonds_accepted": 0}, {"atoms": "Ge2–Ge3", "group": "GeH₃", "length_ang": 2.45, "bond_order": 0.93, "charge": 0.26}, {"atoms": "Ge2–Ge4", "group": "GeH₃", "length_ang": 2.448, "bond_order": 0.94, "charge": 0.28}, {"atoms": "Ge2–O8", "group": "OH", "length_ang": 1.814, "bond_order": 0.78, "charge": -0.86, "hydrogen_bonds_accepted": 1}]}], "barrier": {"at_25_C_kJ_per_mol": {"ωB97M-V": 140.7, "PBE0-D3(BJ)": 126.6, "r²SCAN-D4": 112.7, "LC-ωPBE-D3(BJ)": 138.7, "ωB97M-V in C-PCM": 148.2}, "range_over_the_methods_kJ_per_mol": 35.5, "that_range_as_percent_of_ωB97M-V's_barrier": 25, "by_ωB97M-V_it_runs": "from the separate reactants to saddle 1", "its_parts_by_ωB97M-V_kJ_per_mol": {"energy_in_a_vacuum": 141.3, "the_continuum": -40.6, "zero_point_energy": -7.9, "thermal_enthalpy": -1.9, "minus_T_times_entropy": 49.8}, "the_same_rise_by_the_structures'_B3LYP-D4_kJ_per_mol": 140.1}, "rates": [{"celsius": 25, "barrier_by_ωB97M-V_kJ_per_mol": 140.7, "log10_of_the_rate_per_second_in_pure_water": {"ωB97M-V": -11.8, "PBE0-D3(BJ)": -9.4, "r²SCAN-D4": -7.0, "LC-ωPBE-D3(BJ)": -11.5, "ωB97M-V in C-PCM": -13.2}}, {"celsius": 80, "barrier_by_ωB97M-V_kJ_per_mol": 150.3, "log10_of_the_rate_per_second_in_pure_water": {"ωB97M-V": -9.4, "PBE0-D3(BJ)": -7.3, "r²SCAN-D4": -5.2, "LC-ωPBE-D3(BJ)": -9.1, "ωB97M-V in C-PCM": -10.5}}, {"celsius": 160, "barrier_by_ωB97M-V_kJ_per_mol": 164.5, "log10_of_the_rate_per_second_in_pure_water": {"ωB97M-V": -6.9, "PBE0-D3(BJ)": -5.2, "r²SCAN-D4": -3.5, "LC-ωPBE-D3(BJ)": -6.6, "ωB97M-V in C-PCM": -7.8}}], "net_reaction": {"about": "That bond's reaction with the neutral reagent, between separate molecules in the continuum with no explicit water, each at 1 mol/L but for water, which is pure. Against eight measured equilibria, ωB97M-V's net reactions are 28 kJ/mol (109%) too favourable for the four in which HF replaces a borate's OH, and 6 (47%) off on average for the rest.", "smiles": "O + [F][GeH]([GeH3])[GeH3] >> [H][H] + [OH][Ge]([F])([GeH3])[GeH3]", "free_energy_at_25_C_kJ_per_mol": {"ωB97M-V": -18.4, "PBE0-D3(BJ)": -12.3, "r²SCAN-D4": -24.5, "LC-ωPBE-D3(BJ)": -13.7, "CCSD(T)": -15.3, "ωB97M-V in C-PCM": -21.1}, "energy_without_thermal_terms_by_ωB97M-V_kJ_per_mol": -7.0}, "starts_in_the_search": 9830, "series": ["Ge–H, with F or GeH₃ on the centre, in which what changes is the number of GeH₃ groups on the centre", "MF–H with two M′H₃ groups, in which what changes is the elements M and M′", "Ge(GeH₃)₂F–H with each etchant"], "structures_ang": {"the separate cluster": ["F 1.054 2.004 -0.626", "Ge 0.324 0.703 0.434", "Ge -2.019 0.605 -0.248", "Ge 1.699 -1.270 0.008", "H 0.530 1.302 1.844", "H -2.104 0.180 -1.725", "H -2.745 -0.435 0.626", "H -2.685 1.982 -0.069", "H 3.180 -0.958 0.292", "H 1.537 -1.699 -1.462", "H 1.228 -2.412 0.928"], "the reactants' complex": ["F 0.864 2.251 -3.198", "Ge 0.884 1.420 -1.533", "Ge -1.502 1.035 -1.195", "Ge 2.313 -0.506 -1.988", "H 1.520 2.566 -0.724", "O 0.415 -2.194 0.941", "O 0.988 0.447 0.948", "O -1.195 0.978 2.540", "O -1.946 -1.662 2.244", "H -2.099 2.063 -0.214", "H -2.224 1.170 -2.552", "H -1.739 -0.382 -0.644", "H 2.887 -0.403 -3.417", "H 1.486 -1.802 -1.881", "H 3.477 -0.575 -0.981", "H 0.871 -0.541 0.937", "H 0.250 -2.426 0.014", "H 1.874 0.603 1.306", "H -0.380 0.895 1.987", "H -1.774 -0.695 2.365", "H -1.774 1.567 2.032", "H -0.481 -2.102 1.353", "H -2.718 -1.707 1.661"], "held point 1": ["F -1.921 -1.056 -1.142", "Ge -0.795 -0.834 0.310", "Ge -1.767 -2.273 2.027", "Ge -0.912 1.573 0.704", "H 0.523 -1.359 -0.289", "O 2.607 1.162 0.092", "O 1.958 -0.330 2.342", "O -0.919 0.583 -3.108", "O 1.758 0.471 -2.435", "H -3.206 -1.808 2.316", "H -0.923 -2.156 3.309", "H -1.785 -3.737 1.551", "H -0.293 2.361 -0.462", "H -2.399 1.953 0.846", "H -0.179 1.911 2.014", "H 2.243 0.913 -0.793", "H 2.303 2.071 0.236", "H 2.147 0.192 1.526", "H 1.192 0.114 2.735", "H -1.080 0.231 -3.997", "H -1.379 -0.034 -2.502", "H 0.798 0.494 -2.671", "H 2.033 -0.442 -2.607"], "intermediate 1": ["F -2.019 -1.145 -0.985", "Ge -0.689 -0.848 0.342", "Ge -1.447 -2.365 2.090", "Ge -1.020 1.550 0.642", "H 0.486 -1.322 -0.527", "O 2.796 0.857 0.056", "O 1.299 -0.508 1.858", "O -1.151 0.580 -2.915", "O 1.538 1.010 -2.394", "H -2.884 -2.838 1.793", "H -1.431 -1.629 3.444", "H -0.520 -3.593 2.179", "H 0.091 2.364 -0.043", "H -2.383 1.958 0.047", "H -1.016 1.874 2.149", "H 3.647 0.431 -0.130", "H 2.322 0.873 -0.813", "H 1.896 0.007 1.255", "H 1.114 0.082 2.605", "H -1.558 -0.052 -2.283", "H -1.634 1.409 -2.777", "H 0.575 0.835 -2.534", "H 1.988 0.468 -3.059"], "saddle 1": ["F -1.380 -2.111 1.133", "Ge -0.492 -1.141 -0.294", "Ge 1.559 -1.004 1.031", "Ge -0.983 -2.811 -2.009", "H 0.165 -0.078 -1.619", "O 0.982 2.645 1.090", "O -1.248 1.622 2.197", "O -1.784 0.165 -0.012", "O 0.944 2.002 -1.371", "H 1.264 -0.355 2.399", "H 2.098 -2.428 1.286", "H 2.654 -0.187 0.316", "H -2.107 -2.288 -2.930", "H 0.281 -3.031 -2.867", "H -1.423 -4.162 -1.408", "H 0.943 2.254 -0.362", "H 1.750 2.225 1.510", "H -1.037 1.011 2.919", "H 0.185 2.269 1.559", "H -1.715 0.846 -0.700", "H -1.501 1.039 1.432", "H 0.534 0.924 -1.484", "H 0.311 2.593 -1.817"], "the products' complex": ["F -0.840 2.268 2.285", "Ge -0.476 1.405 0.720", "Ge -2.280 -0.239 0.515", "Ge 0.096 3.171 -0.876", "H -0.447 0.468 -3.064", "O 0.586 -1.836 2.318", "O 0.933 -3.060 -0.112", "O 1.084 0.573 1.129", "O 1.984 -0.735 -1.146", "H -3.565 0.471 0.055", "H -2.498 -0.893 1.891", "H -1.864 -1.301 -0.515", "H 1.275 2.688 -1.735", "H 0.491 4.431 -0.085", "H -1.125 3.465 -1.762", "H -0.356 -1.874 2.545", "H 0.671 -2.367 1.486", "H 1.345 -2.281 -0.564", "H 1.617 -3.747 -0.118", "H 1.722 -0.191 -0.364", "H 0.915 -0.267 1.633", "H -0.689 0.260 -2.372", "H 1.421 -0.409 -1.865"]}, "run_times": ["search by a learned potential (OrbMol-v2) plus a model of solvation, 4 runs (11 to 23 atoms): 44 to 2,254 s each on 16 vCPUs (AMD EPYC).", "convergence of saddles, with the descents to their ends, by B3LYP-D4 in C-PCM water, in PySCF, 5 runs (23 atoms): 448 to 1,182 s each on 8 vCPUs (AMD EPYC, Intel Xeon).", "relaxation of the lowest candidates by B3LYP-D4 in C-PCM water, in PySCF, 3 runs (23 atoms): 341 to 566 s each on 8 vCPUs (AMD EPYC).", "vibrations by B3LYP-D4 in C-PCM water, in PySCF, 6 runs (12 to 23 atoms): 124 to 931 s each on 16 vCPUs (AMD EPYC, Intel Xeon).", "relaxation of the lowest candidates by B3LYP-D4 in C-PCM water, in PySCF, 5 runs (2 to 12 atoms): 12 to 145 s each on 4 vCPUs (AMD EPYC).", "vibrations by B3LYP-D4 in C-PCM water, in PySCF, 4 runs (2 to 12 atoms): 4 to 311 s each on 4 vCPUs (AMD EPYC, Intel Xeon).", "search by a learned potential (OrbMol-v2) plus a model of solvation, 2 runs (2 to 3 atoms): 10 to 13 s each on 4 vCPUs (AMD EPYC).", "def2-TZVPD single points in PySCF, in four functionals in SMD water, and in ωB97M-V also in C-PCM and a vacuum, 10 runs (2 to 23 atoms): 5 to 795 s each on 4 vCPUs (AMD EPYC, Intel Xeon)."]}